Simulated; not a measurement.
{"formula": "Li9Ge4", "space_group": "Cmcm", "property": "Bader charges", "method": {"name": "r²SCAN, with Bader's analysis of the density", "program": "our DFT code", "known_error": "In our tests on over 100 crystals, our DFT code's and VASP's mean charges of an element differed by 0.01 e in the median, and by about 0.3 e at most, in perchlorates, where our DFT code's match a calculation with all the electrons."}, "notes": ["Sites are numbered by element in the order of the structure's list, and are given only where an element's atoms differ by 0.05 e or more.", "A Bader charge is not an oxidation state: in a salt it's usually smaller, and in an alloy it also counts how the atoms share the space.", "Our own script averages the atoms' charges, and gives any maximum of the density on a bond between two like atoms of a non-metal or metalloid to those atoms.", "Electrons between the atoms, as in an electride, count as an atom's unless the density has a maximum there.", "The remaining notes are on the crystal's structure and ground state.", "The crystal's structure is within 0.1 Å of space group P6_3/mmc.", "A real form can lie above another if it is made at high pressure or temperature. DFT can also misrank two forms, as r²SCAN puts rutile above anatase, and hcp Co above bcc."], "caution": "The crystal's structure or ground state is in some doubt; see the notes after the results.", "structure": {"cell": {"a": 4.442, "b": 7.685, "c": 23.584}, "sites": [["Li", "4c", 0, 0.1678, 0.25], ["Li", "8f", 0, 0.1674, 0.1312], ["Li", "8f", 0, 0.1671, 0.0164], ["Li", "8f", 0, 0.1662, 0.5937], ["Li", "8f", 0, 0.5011, 0.1751], ["Ge", "8f", 0, 0.1654, 0.6997], ["Ge", "8f", 0, 0.5004, 0.0538]], "relaxed_in": "r²SCAN", "starting_structure": "a measured one from the Crystallography Open Database"}, "values": {"mean_charges_e": {"Li": 0.85, "Ge": -1.91}, "charges_of_unlike_sites_e": {"Ge1": -1.82, "Ge2": -1.99}, "mean_basin_volumes_Å3": {"Li": 3.8, "Ge": 41.8}}, "ground_state": {"method": "r²SCAN", "program": "our DFT code", "energy_above_hull_meV_per_atom": 11, "magnetic_order": "none"}, "notes_on_the_results": {"notes": ["The remaining notes are on the crystal's structure and ground state.", "The crystal's relaxation moved far from the starting structure.", "Its volume ends 7% smaller than in the measured structure from which it began, which is beyond the usual error.", "The crystal lies 11 meV per atom above another structure of this formula, one built by analogy with a form of Li₉Si₄, in space group C2/m."]}, "run_times": {"this_property": ["Our DFT code, r²SCAN single point with Bader charges (26 atoms, 288 k-points): 27 s on 16 vCPUs (AMD EPYC)."]}}